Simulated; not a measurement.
{"formula": "Ho2CdGe2", "space_group": "P4/mbm", "property": "surface energy and work function", "of": {"face": "(1 0 0)", "termination": "half a plane of Cd, with Ge at 0.88 Å beneath it as cut"}, "method": {"name": "r²SCAN on a slab", "program": "our DFT code", "known_error": "In our r²SCAN tests, work functions were 0.2 eV too low on average and up to 0.7 (37 faces of 16 crystals), and five elements' mean surface energies within 21% of measurement; compounds' are untested."}, "notes": ["The surface stress is rough: in our test on one face of a metal, it went from 0.8 to 1.9 N/m with the mesh and the thickness.", "The cut leaves half of one plane on each side, and a face that ends in a whole plane can have very different values.", "The slab is bare and stoichiometric. A learned potential (PET-OMat) chose its cut and starting positions, from which r²SCAN relaxed it. A reconstruction may have been missed, and no other thickness was tried.", "The remaining notes are on the crystal's structure and ground state.", "Ho is calculated as trivalent, with its 4f electrons held in the core, so their moment and levels are left out. Its PAW file is pslibrary's, regenerated with an added f projector that was set by agreement with VASP."], "values": {"surface_energy_J_per_m2": 1.18, "work_function_eV": 4.08, "tensile_surface_stress_averaged_over_directions_N_per_m": 0.6, "outer_atoms_move_out_from_slab_middle_A": {"Cd": -0.09}}, "structure": {"cell": {"a": 7.248, "c": 4.156}, "sites": [["Ho", "4g", 0.1784, 0.6784, 0], ["Cd", "2b", 0, 0, 0.5], ["Ge", "4h", 0.3785, 0.8785, 0.5]], "relaxed_in": "r²SCAN", "starting_structure": "a calculated one from the Open Quantum Materials Database", "slab": {"atoms": 40, "thickness_A": 14.5, "surface_cell": {"a": 4.16, "b": 14.5, "gamma": 90.0}}}, "ground_state": {"method": "r²SCAN", "program": "our DFT code", "energy_above_hull_meV_per_atom": 0, "magnetic_order_without_4f_moments": "none"}, "notes_on_the_results": {"notes": ["The cut breaks 13.3 Ho–Cd (3.38 Å), 13.3 Ho–Ge (3.04 Å), 6.6 Cd–Ge (2.88 Å), 3.3 Ge–Ge (2.49 Å) and 3.3 Ho–Ho (3.66 Å) bonds per nm², for the two new faces together.", "Another cut of this face gives 1.18 J/m², as the mean of its two sides."]}, "run_times": {"this_property": ["The learned potential PET-OMat, first guess at the structure, which DFT may not use (10 atoms): 8 s on 4 vCPUs (Intel Xeon).", "The learned potential PET-OMat, screening and relaxations of candidate slabs, 4 runs (at most 112 atoms): from 25 s (1 face) to 2.3 min (11 faces) on 16 vCPUs, summing to 3.9 min.", "Our DFT code, r²SCAN relaxation in a fixed cell, 5 runs (cell with vacuum): from 31 s (30 atoms, 36 k-points, 6 steps) to 1.9 min (30 atoms, 36 k-points, 5 steps) on 16 vCPUs, summing to 5.8 min.", "Our DFT code, r²SCAN single point, 9 runs: from 7 s (10 atoms, 1,024 k-points) to 2.7 min (40 atoms, 52 k-points, cell with vacuum) on 16 vCPUs, summing to 8.5 min.", "Together these used 4.9 vCPU-hours.", "These runs were for 5 cuts of its faces together."]}}